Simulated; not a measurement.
{"formula": "Ca2PdPt4Sn3", "space_group": "P-4m2", "property": "relaxed structure and formation energy", "method": {"name": "r²SCAN", "program": "our DFT code", "known_error": "On alloys and other crystals with few anions or none in our tests, it missed measured formation enthalpies by 0.05 eV per atom and volumes by 1.5% on average. Its competing phases and elements may have used any of our builds. Put on one zero, their energies agreed within 0.13 meV per atom in nine of ten, but about one magnetic run in fifty ended in another state."}, "notes": ["A learned potential took the relaxation's first steps, and DFT finished it. No distortion of lower symmetry was looked for, except any that an order of spins or orbitals brings, so the crystal may be unstable against one.", "The values with spin–orbit coupling rest on a further run, with no atom moved. All the others leave it out. In our tests on six compounds, our DFT code and VASP differed by 0.01 eV per atom on average in the coupling's effect on the formation energy.", "The hull is built from a list of measured and predicted phases of these elements, in the same method. Most of those were relaxed by a learned potential and then loosely by DFT, which in a few left the potential's cell as it was.", "In our tests the cohesive energies of 22 transition metals missed by 0.4 eV per atom on average, and a compound carries its elements' errors in proportion.", "The states at the Fermi level are averaged over about 0.1 eV.", "A label such as Pt1 counts that element's sites, in the structure's order.", "The formation energy is relative to fcc Ca, fcc Pd (ferromagnetic in r²SCAN, unlike the real metal; the moments lower that metal by about 10 meV per Pd atom), fcc Pt and grey Sn.", "Our list of phases has no other structure of this formula, so none was compared.", "r²SCAN puts grey tin, the reference for Sn, about 0.1 eV per atom too far below white tin, the metal (against the real difference in Mehl et al., arXiv:2010.07168). So a metal's formation energy can be about 0.1 eV too high for each Sn atom, as our fit to measured intermetallics also finds, with a wide scatter. That changes its energy above the hull only where elemental Sn is a competing phase."], "structure": {"cell": {"a": 4.114, "c": 12.309}, "sites": [["Ca", "2g", 0, 0.5, 0.2241], ["Pd", "1a", 0, 0, 0], ["Pt", "1c", 0.5, 0.5, 0.5], ["Pt", "1d", 0, 0, 0.5], ["Pt", "2g", 0, 0.5, 0.8478], ["Sn", "1b", 0.5, 0.5, 0], ["Sn", "2g", 0, 0.5, 0.6378]], "relaxed_in": "r²SCAN", "before_relaxation": {"source": "a calculated one from the Alexandria database", "space_group": "P-4m2", "cell": {"a": 4.11, "c": 12.599}, "sites": [["Ca", "2g", 0, 0.5, 0.2213], ["Pd", "1a", 0, 0, 0], ["Pt", "1c", 0.5, 0.5, 0.5], ["Pt", "1d", 0, 0, 0.5], ["Pt", "2g", 0, 0.5, 0.845], ["Sn", "1b", 0.5, 0.5, 0], ["Sn", "2g", 0, 0.5, 0.6377]]}}, "values": {"formation_energy_eV_per_atom": -0.762, "energy_above_hull_meV_per_atom": 74, "cohesive_energy_eV_per_atom": 4.84, "band_gap_eV": 0.0, "states_at_fermi_level_per_eV_per_atom": 0.35, "unenhanced_sommerfeld_coefficient_mJ_per_K2_per_mol_of_atoms": 0.83, "density_g_per_cm3": 10.54, "volume_Å3_per_atom": 20.84, "magnetic_order": "none", "formation_energy_with_spin_orbit_eV_per_atom": -0.732, "band_gap_with_spin_orbit_eV": 0.0, "states_at_fermi_level_with_spin_orbit_per_eV_per_atom": 0.37, "dimensions_of_bonding": 3, "is_polar": false, "nearest_neighbours_Å": {"Pt–Sn": 2.58, "Pd–Pt": 2.78, "Ca–Pt": 3.04}, "neighbours": {"Ca": "4 Pt at 3.04 Å, 6 Sn (4 at 3.37 and 2 at 3.44 Å) and 2 Pd at 3.44 Å", "Pd": "4 Pt at 2.78 Å, 4 Sn at 2.91 Å and 4 Ca at 3.44 Å [cuboctahedron]", "Pt1 and Pt2": "4 Sn at 2.67 Å and 4 Pt at 2.91 Å", "Pt3": "3 Sn (1 at 2.58 and 2 at 2.78 Å), 2 Pd at 2.78 Å and 4 Ca at 3.04 Å", "Sn1": "4 Pt at 2.78 Å, 4 Pd at 2.91 Å and 4 Ca at 3.44 Å [cuboctahedron]", "Sn2": "5 Pt (1 at 2.58 and 4 at 2.67 Å) and 4 Ca at 3.37 Å"}, "lowest_mixture_of_other_formulas": [{"formula": "CaPtSn", "space_group": "Pnma", "share_of_atoms": 0.375, "formation_energy_eV_per_atom": -1.0, "structure_is_from": "the Materials Project"}, {"formula": "PtSn", "space_group": "P6_3/mmc", "share_of_atoms": 0.25, "formation_energy_eV_per_atom": -0.607, "structure_is_from": "the Materials Project"}, {"formula": "CaPt2", "space_group": "Fd-3m", "share_of_atoms": 0.225, "formation_energy_eV_per_atom": -1.024, "structure_is_from": "the Materials Project"}, {"formula": "Pd2Sn", "space_group": "Pnma", "share_of_atoms": 0.15, "formation_energy_eV_per_atom": -0.528, "structure_is_from": "the Materials Project"}], "energy_above_that_mixture_meV_per_atom": 74}, "notes_on_the_results": {"notes": ["No lower state came from starting with parallel spins."]}, "run_times": {"relaxation_and_ground_state": ["The learned potential PET-MAD, first guess at the structure, which DFT may not use (10 atoms): 11 s on 4 vCPUs (AMD EPYC).", "Our DFT code, r²SCAN single point, 5 runs (10 atoms): from 15 s (144 k-points, light settings) to 38 s (432 k-points) on 4 vCPUs (Intel Xeon), summing to 2.1 min.", "Our DFT code, r²SCAN relaxation (10 atoms, 243 k-points, 7 steps): 17 s on 16 vCPUs (AMD EPYC).", "Our DFT code, r²SCAN single point with band energies (10 atoms, 200 k-points, bands at 121 k-points): 19 s on 16 vCPUs (Intel Xeon).", "Our DFT code, r²SCAN single point with density of states (10 atoms, 147 k-points, 1,176-point k-mesh for the density of states): 16 s on 16 vCPUs (AMD EPYC).", "Our DFT code, r²SCAN+SOC single point with density of states (10 atoms, 147 k-points, 1,176-point k-mesh for the density of states): 40 s on 16 vCPUs (AMD EPYC).", "Together these used 34 vCPU-minutes."]}}